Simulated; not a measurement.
{"material": "amorphous Ge₁₆Se₈₄", "family": "infrared chalcogenide glasses", "design": {"base": "Se", "second": "Ge", "second_percent": 16, "third": null, "third_percent": 0, "fourth": null, "fourth_percent": 0}, "nominal_atomic_percent": {"Ge": 16.0, "Se": 84.0}, "method": "A learned potential (a NEP) cooled 6 melts of about 100 atoms (starting temperature 1200 K) at 0.7 K/ps, under 0.3 GPa, and another, PET-MAD, annealed them. r²SCAN+rVV10 then relaxed each glass's atoms and volume at 0 K. The melts were cooled under a load, which was chosen to bring six trial glasses near their measured densities. So fast a quench leaves more disorder than a real glass has, and the composition may really crystallise or unmix. VASP then calculated the cells in r²SCAN+rVV10 at one k-point, without spin. A cell counts as relaxed if no force is over 0.15 eV/Å. A learned potential proposes how the ions follow a strain or a field, and directions in which it slides are pinned. That can leave one cell's modulus a fifth too high. The moduli are Voigt's averages, an upper bound. Neighbours are counted within 0.4 Å of the sum of their covalent radii but not across four-membered rings, and their means are over the atoms. The mean bond length averages each kind of bond's median. The formation energy is from the elements' crystals and molecules, whose runs had their own cutoff and k-meshes, with no correction. The electrons' responses are plain r²SCAN's. The spectrum is of independent electrons on a finer mesh, with the empty bands raised by HSE06's shift. Tauc's line is fitted where α is 100,000 to 400,000 per cm. The index is at 1550 nm, from that spectrum alone. The index leaves out the defects' absorption, below the Tauc gap or under 0.25 eV in r²SCAN. A nearly gapless cell's index can be a fifth from the others'.", "check_against_measurements": {"summary": "Against measurements on chalcogenide films and glasses, this method's mean error, and its root-mean-square error in a change, were: density 3% low and 4% (32 cases, and 1 with no value); Young's modulus 14% low and 20% (32 cases); index 7% high and 11% (18 cases); dielectric constant κ 4% high and 24% (8 cases, and 2 with no value); Tauc gap 22% low and 29% (27 cases). Over amorphous materials of all sorts, they were 1% high and 2% for 50 bond lengths, and 1% high and 13% for 53 coordination numbers. Between like materials the Tauc gap did no better than predicting no change. There were too few cases to judge dielectric constant κ. No formation energy or thermal conductivity was compared.", "properties": {"density": {"bar": "met", "least_change_taken_as_resolved": "10%"}, "Young's modulus": {"bar": "missed, with an error in a change of 20%, against a bar of 13% and 44% for predicting no change", "least_change_taken_as_resolved": "22%"}, "refractive index": {"bar": "missed, with an error in a change of 11%, against a bar of 3.5% and 22% for predicting no change", "least_change_taken_as_resolved": "13%"}, "mean bond length": {"bar": "missed, with an error in a change of 2.7% among films, against a bar of 2% and 22% for predicting no change", "least_change_taken_as_resolved": "4%"}, "mean coordination number": {"bar": "missed, with an error in a change of 13% (15% among films), against a bar of 10% and 69% for predicting no change", "least_change_taken_as_resolved": "17%"}}, "failed": {"Tauc gap, between like materials": "an error in a change of 29%, against a bar of 9% and 24% for predicting no change"}}, "remarks": ["Tauc's line is fitted to the cells' mean r²SCAN spectrum of independent electrons, raised by that much, where α is 100,000 to 400,000 cm⁻¹."], "density_g_per_cm3": {"mean": 4.188, "standard_error": 0.025, "cells": 6}, "youngs_modulus_gpa": {"mean": 12.177, "standard_error": 0.444, "cells": 6}, "refractive_index": {"mean": 2.533, "standard_error": 0.015, "cells": 4}, "static_dielectric_constant": {"mean": 8.01, "standard_error": 0.076, "cells": 4}, "tauc_gap_ev": {"mean": 1.638, "standard_error": 0.034, "cells": 4}, "mean_coordination": {"mean": 2.32, "standard_error": 0.0, "cells": 6}, "mean_bond_length_angstrom": {"mean": 2.371, "standard_error": 0.001, "cells": 6}, "formation_energy_ev_per_atom": {"mean": -0.058, "standard_error": 0.002, "cells": 6}, "reuss_lower_bound_on_youngs_modulus_gpa": 10.439, "neighbours": {"Ge": {"Se": {"number": 4.0, "median_distance_angstrom": 2.382}}, "Se": {"Ge": {"number": 0.762, "median_distance_angstrom": 2.382}, "Se": {"number": 1.238, "median_distance_angstrom": 2.357}}}, "spectrum": {"note": "Near and below the gap it includes the defect states that so fast a quench leaves.", "photon_energy_ev": [0.6, 1.1, 1.6, 2.1, 2.6, 3.1, 3.6, 4.1, 4.6], "epsilon_2": [0.0, 0.0, 0.0, 0.99, 3.584, 5.694, 6.852, 6.67, 6.105]}, "notes_on_the_results": {"remarks": ["HSE06's highest filled and lowest empty levels at Γ, which may be a defect's, lie 1.93, 1.88, 1.95, 1.93 eV apart in the cells. It puts the six levels on each side of the gap 0.63 eV further apart, on average, than r²SCAN does.", "The cells' own indices are 2.557, 2.540, 2.545, 2.488, and those cells' mean density is 4.194 g/cm³."]}, "run_times": ["melt and quench on a learned NEP in LAMMPS, and an anneal on PET-MAD-S 1.6, 6 runs (100 atoms): 1,034 to 1,225 s each on 4 vCPUs (AMD EPYC).", "r²SCAN+rVV10 relaxation in VASP, 6 runs (100 atoms): 461 to 2,660 s each on 16 vCPUs (AMD EPYC, Intel Xeon).", "r²SCAN response to a field in VASP, 4 runs (100 atoms): 1,039 to 2,802 s each on 16 vCPUs (AMD EPYC, Intel Xeon).", "r²SCAN+rVV10 force constants in VASP, 4 runs (100 atoms): 502 to 746 s each on 16 vCPUs (AMD EPYC, Intel Xeon).", "r²SCAN+rVV10 elastic constants in VASP, 6 runs (100 atoms): 768 to 1,265 s each on 16 vCPUs (AMD EPYC, Intel Xeon).", "HSE06 levels in VASP, 4 runs (100 atoms): 193 to 287 s each on 16 vCPUs (AMD EPYC, Intel Xeon).", "r²SCAN optical spectrum in VASP, 4 runs (100 atoms): 425 to 730 s each on 16 vCPUs (AMD EPYC, Intel Xeon)."]}